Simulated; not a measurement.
{"formula": "Ba3Fe2PtO9", "space_group": "P6_3mc", "property": "surface energy and band edges", "of": {"face": "(0 0 0 1)", "terminations": ["Fe, with BaO3 at 0.91 Å beneath it as cut", "BaO3, with Pt at 1.34 Å beneath it as cut"]}, "method": {"name": "r²SCAN on a slab", "program": "dft"}, "notes": ["The cut breaks 21.4 Ba–O (2.86 to 2.87 Å) and 10.7 Fe–O (1.98 Å) bonds per nm², for the two new faces together.", "The slab's two sides differ, so its energy and stress are their means, and any pair of numbers is in the order of the terminations.", "The slab is bare and stoichiometric. A learned potential (PET-OMat) chose its cut.", "The values leave out spin–orbit coupling.", "The remaining notes are on the crystal's structure and ground state.", "With spin–orbit coupling a gap in r²SCAN is usually too narrow, so it needn't be nearer the real one than the gap without.", "r²SCAN can choose the wrong magnetic order, or give one to a crystal that really has none."], "caution": "Some of these results are doubtful; see the notes after them.", "structure": {"cell": {"a": 5.688, "c": 14.069}, "sites": [["Ba", "2a", 0, 0, 0], ["Ba", "2b", "1/3", "2/3", 0.1594], ["Ba", "2b", "1/3", "2/3", 0.8368], ["Fe", "2a", 0, 0, 0.253], ["Fe", "2b", "1/3", "2/3", 0.5973], ["Pt", "2b", "1/3", "2/3", 0.4068], ["O", "6c", 0.1656, 0.8344, 0.3237], ["O", "6c", 0.175, 0.825, 0.6628], ["O", "6c", 0.4818, 0.5182, 0.5026]], "relaxed_in": "r²SCAN", "starting_structure": "a guess, made by putting other elements into another crystal's structure, and relaxing or resizing it with learned potentials", "slab": {"atoms": 60, "thickness_A": 28.1, "surface_cell": {"a": 5.69, "b": 5.69, "gamma": 120.0}}}, "values": {"mean_surface_energy_J_per_m2": null, "ionisation_energy_eV": null, "electron_affinity_eV": null}, "ground_state": {"method": "r²SCAN", "program": "dft", "energy_above_hull_meV_per_atom": 2, "magnetic_order": "antiferromagnetic"}, "notes_on_the_results": {"notes": ["Those differ slightly, which adds to the error of any difference between the runs, and can by itself fail a check.", "As cut, the slab has an electric field inside, from a polar cut or from charge that passes between its sides, and it wasn't relaxed. Another termination of this face needn't have one. Such a field tilts a slab's levels, and makes its energy depend on its thickness. So its figures are unreliable, and none is given as a value.", "In r²SCAN+U (U = 2.5 eV on Fe) the crystal has a gap of 0.22 eV. Here it's relaxed and cut without the U, which our slabs keep only for closed shells, or for magnets with a clear gap. The slab's d or f electrons may still have settled in other orbitals than the crystal's, which isn't checked directly.", "The remaining notes are on the crystal's structure and ground state.", "The ground state's band edges weren't searched for again with spin–orbit coupling, so its gap with that may be too wide.", "Without a U, the gap in r²SCAN of a compound with moments on an open d shell can be several times too narrow."], "on_the_method": {"known_error": "None applies, since it gives no value."}}, "run_times": {"this_property": ["The learned potential PET-OMat, first guess at the structure, which DFT may not use (30 atoms): 10 s on 4 vCPUs (AMD EPYC).", "The learned potential PET-OMat, screening and relaxations of candidate slabs, 5 runs: from 90 s (at most 96 atoms, 1 face) to 10 min (at most 200 atoms, 10 faces) on 16 vCPUs (AMD EPYC), summing to 20 min.", "r²SCAN single point, 23 runs (spin-polarised): from 40 s (30 atoms, 75 k-points) to 27 min (150 atoms, 10 k-points, cell with vacuum) on 16 vCPUs, summing to 3.3 h.", "r²SCAN single point, 7 runs (150 atoms, 40 k-points, spin-polarised, cell with vacuum): 8.9 to 42 min each on 32 vCPUs, summing to 2.9 h.", "r²SCAN relaxation in a fixed cell, 6 runs (spin-polarised, cell with vacuum): from 8.6 min (90 atoms, 21 k-points, 5 steps) to 27 min (90 atoms, 8 k-points, 23 steps) on 16 vCPUs (Intel Xeon), summing to 1.7 h.", "r²SCAN relaxation in a fixed cell, 2 runs (150 atoms, 21 k-points, spin-polarised, cell with vacuum): 16 min (8 steps) and 19 min (7 steps) on 32 vCPUs (Intel Xeon).", "r²SCAN single point with band energies (150 atoms, 40 k-points, bands at 18 k-points, spin-polarised, cell with vacuum): 30 min on 32 vCPUs (Intel Xeon).", "r²SCAN single point with band energies (30 atoms, 32 k-points, bands at 1 k-point, spin-polarised): 48 s on 4 vCPUs (Intel Xeon).", "r²SCAN single point with band energies, 2 runs (spin-polarised): 20 s (30 atoms, 50 k-points, bands at 1 k-point) and 14 min (150 atoms, 10 k-points, bands at 18 k-points, cell with vacuum) on 16 vCPUs (Intel Xeon).", "HSE06 single point, 2 runs (30 atoms, 32 k-points, spin-polarised): 2.6 to 3.0 min each on 16 vCPUs (Intel Xeon).", "HSE06 single point, 3 runs (90 atoms, spin-polarised, cell with vacuum): from 14 min (6 k-points) to 53 min (8 k-points) on 32 vCPUs (Intel Xeon), summing to 94 min.", "PBEsol+U single point (30 atoms, 9 k-points, spin-polarised): 20 s on 4 vCPUs (Intel Xeon).", "r²SCAN single point (60 atoms, 25 k-points, spin-polarised, cell with vacuum): 6.5 min on 16 vCPUs (Intel Xeon).", "Together these used 269 vCPU-hours.", "These runs were for 8 cuts of its faces together."]}}